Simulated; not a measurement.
{"formula": "Cu2Mg7O9", "space_group": "P-1", "property": "dielectric response", "method": {"name": "r²SCAN finite displacements for the vibrations and the Born charges, by forces and Berry phases, and HSE06 perturbation theory for the electronic permittivity, at 0 K, in its magnetic order", "program": "dft", "known_error": "In our tests of this method on magnetic insulators in which HSE06 gave a value, most of them with a U, the electronic permittivity was typically 5% from the measured one (12 crystals, whose mean errors reached 10%), and the static one typically 7% (15, many measured at room temperature, whose mean errors reached 21%)."}, "notes": ["Perturbation theory here doesn't take r²SCAN with spin, so the electronic permittivity is HSE06's, on the same structure.", "The indices and the reflectance, at normal incidence, hold well below the gap and above the vibrations, and the polarisability is by Clausius and Mossotti's relation. A single permittivity is a mean over directions, and the single index and the reflectance follow from the mean electronic permittivity. The principal indices are listed lowest first, and the birefringence is their spread.", "Tensors have x along a and y in the plane of a and b, and a Born tensor is that of the atom at its site's listed position, with a row for each direction of the field. An element's sites are numbered in the structure's order.", "The listed frequencies are harmonic, at Γ and transverse, with each degenerate set given once. Stability away from Γ wasn't calculated.", "The remaining notes are on the crystal's structure and ground state.", "r²SCAN can choose the wrong magnetic order, or give one to a crystal that really has none."], "caution": "Some of these results are doubtful; see the notes after them.", "values": {"static_permittivity": 12.0, "electronic_permittivity": 3.49, "ionic_permittivity": 8.55, "refractive_index": 1.87, "principal_refractive_indices": [1.8, 1.884, 1.919], "birefringence": 0.119, "reflectance_below_the_gap": 0.092, "electronic_polarisability_Å3_per_formula_unit": 18.3, "static_permittivity_tensor": [[13.0, -2.6, 1.8], [-2.6, 12.0, -1.1], [1.8, -1.1, 11.1]], "electronic_permittivity_tensor": [[3.37, 0.12, -0.09], [0.12, 3.5, 0.12], [-0.09, 0.12, 3.6]], "born_charges_e": [{"site": "Cu", "mean": 1.8, "tensor": [[1.88, 0.08, -0.08], [0.19, 1.68, 0.13], [-0.14, 0.1, 1.85]]}, {"site": "Mg1", "mean": 2.17, "tensor": [[2.04, 0.26, -0.11], [0.13, 2.64, -0.37], [-0.03, 0.18, 1.82]]}, {"site": "Mg2", "mean": 2.15, "tensor": [[2.04, 0.01, -0.14], [0, 1.78, 0.04], [-0.05, -0.39, 2.62]]}, {"site": "Mg3", "mean": 2.21, "tensor": [[2.01, 0.07, 0.07], [-0.01, 2.51, 0.23], [0.03, 0.45, 2.12]]}, {"site": "Mg4", "mean": 1.83, "tensor": [[2.02, -0.06, 0.04], [-0.03, 1.81, -0.16], [0.02, -0.21, 1.67]]}, {"site": "O1", "mean": -1.6, "tensor": [[-1.61, 0.15, -0.12], [0.1, -1.55, -0.19], [-0.06, -0.11, -1.65]]}, {"site": "O2", "mean": -2.06, "tensor": [[-2.02, -0.08, -0.01], [0.01, -2.17, -0.01], [0, 0.06, -2.0]]}, {"site": "O3", "mean": -2.19, "tensor": [[-1.79, 0.04, 0], [0.05, -2.19, -0.46], [-0.05, -0.55, -2.58]]}, {"site": "O4", "mean": -2.03, "tensor": [[-2.18, -0.09, 0.14], [-0.08, -1.66, 0.07], [0.24, 0.64, -2.24]]}, {"site": "O5", "mean": -2.01, "tensor": [[-2.17, -0.17, 0.09], [-0.26, -2.32, 0.44], [0, -0.13, -1.53]]}], "infrared_active_frequencies_cm-1": [157, 174, 196, 217, 226, 234, 249, 268, 273, 288, 317, 341, 363, 372, 393, 405, 413, 424, 438, 440, 449, 468, 509, 540, 560, 579, 646], "permittivity_that_each_adds": [0.2, 0.0, 0.35, 0.02, 0.03, 1.47, 0.16, 0.01, 0.47, 0.82, 0.19, 0.38, 0.16, 0.06, 0.53, 0.15, 0.87, 1.06, 0.23, 0.17, 0.61, 0.3, 0.23, 0.03, 0.01, 0.06, 0.0], "other_optical_frequencies_cm-1": [136, 176, 192, 212, 239, 249, 278, 302, 309, 329, 343, 353, 362, 379, 386, 420, 430, 449, 484, 495, 553, 561, 610, 622], "highest_polar_longitudinal_frequency_cm-1": 722}, "structure": {"cell": {"a": 3.015, "b": 7.309, "c": 7.769, "alpha": 90.78, "beta": 98.83, "gamma": 93.35}, "sites": [["Cu", "2i", 0.1089, 0.6661, 0.2222], ["Mg", "1a", 0, 0, 0], ["Mg", "2i", 0.2341, 0.3334, 0.4474], ["Mg", "2i", 0.337, 0.0022, 0.6701], ["Mg", "2i", 0.4321, 0.6674, 0.8875], ["O", "1c", 0, 0.5, 0], ["O", "2i", 0.122, 0.1654, 0.2243], ["O", "2i", 0.2166, 0.8338, 0.442], ["O", "2i", 0.2824, 0.5081, 0.6632], ["O", "2i", 0.4987, 0.838, 0.1052]], "relaxed_in": "r²SCAN", "starting_structure": "a calculated one from the Alexandria database"}, "ground_state": {"method": "r²SCAN", "program": "dft", "energy_above_hull_meV_per_atom": 47, "magnetic_order": "antiferromagnetic"}, "notes_on_the_results": {"notes": ["Of the 8.55 that the ions add to the mean permittivity, 1.47 comes from the vibration at 234 cm⁻¹ (kinetic energy 54% Mg and 39% O), 1.06 from that at 424 cm⁻¹ (76% O, 14% Mg and 10% Cu) and 0.87 from that at 413 cm⁻¹ (51% O and 48% Mg). The lowest vibration that adds 0.1 or more is at 157 cm⁻¹ (64% Cu, 23% Mg and 13% O), and adds 0.20. The polar vibrations' mean frequency, weighted by what each adds and taken over inverse squares, is 302 cm⁻¹.", "The lowest optical vibration's kinetic energy is 97% Cu, and the highest one's 64% O and 36% Mg.", "Where the gap without exact exchange is narrow or closed, as it is here, HSE06's electronic permittivity can be far off.", "The structure's symmetry forbids piezoelectricity.", "For comparison, the crystal was relaxed again and calculated wholly in PBEsol, with a U of 7 eV on Cu. Its volume there is 0.3% larger. That gives a mean electronic permittivity of 4.32 and a static one of 13.0, with the lowest vibration at 131 cm⁻¹. That relaxation, and any run in PBEsol with phonons or Berry phases, count in this record's times, but not in its values.", "The remaining notes are on the crystal's structure and ground state.", "The crystal's relaxation began in space group C2/m with 18 atoms in the primitive cell, and didn't keep that symmetry.", "Against the structure on which the magnetic orders were first compared, the lowest one's relaxation strains the crystal by up to 4.7% and shifts atoms by up to 0.16 Å.", "Without a U, the gap in r²SCAN of a compound with moments on an open d shell can be several times too narrow."]}, "run_times": {"this_property": ["r²SCAN finite-difference Γ-point phonons with their ground state (18 atoms, 144 k-points, spin-polarised): 61 min on 16 vCPUs (AMD EPYC).", "r²SCAN single point with Berry-phase polarisation, 55 runs (18 atoms, 300 k-points, spin-polarised): 2.1 to 4.6 min each on 16 vCPUs (AMD EPYC), summing to 2.7 h.", "HSE06 single point (18 atoms, 48 k-points, spin-polarised): 71 s on 16 vCPUs (AMD EPYC).", "HSE06 DFPT permittivity and Born charges with their ground state (18 atoms, 48 k-points, spin-polarised): 18 min on 32 vCPUs (AMD EPYC).", "PBEsol+U single point, 4 runs (spin-polarised): from 20 s (36 atoms, 36 k-points) to 84 s (36 atoms, 120 k-points) on 16 vCPUs (AMD EPYC), summing to 2.7 min.", "PBEsol+U search for the lowest filling of the orbitals (36 atoms, 8 k-points, spin-polarised, light settings): 1.9 min on 4 vCPUs (AMD EPYC).", "PBEsol+U relaxation (36 atoms, 36 k-points, spin-polarised, 6 steps): 44 s on 16 vCPUs (AMD EPYC).", "PBEsol+U single point with band energies, 3 runs (18 atoms, 240 k-points, spin-polarised): from 31 s (bands at 15 k-points) to 53 s (bands at 202 k-points) on 16 vCPUs (AMD EPYC), summing to 2.2 min.", "PBEsol+U DFPT Γ-point phonons, permittivity and Born charges with their ground state (18 atoms, 96 k-points, 384-point k-mesh for the field's response in a reduced basis, spin-polarised): 14 min on 32 vCPUs (AMD EPYC).", "Together these used 79 vCPU-hours."]}}